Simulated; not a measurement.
{"formula": "Co2GeO3", "space_group": "P-1", "property": "electronic permittivity and Born charges", "method": {"name": "HSE06 perturbation theory, with the ions held, on the structure from r²SCAN+U (U = 2.3 eV on Co), in its magnetic order", "program": "dft", "known_error": "In our tests of HSE06 on 15 magnetic insulators, beside four in which it gave no value or didn't finish, the electronic permittivity was typically 6% from the measured one, and no crystal's mean error was much over 10%, except in two compounds of Eu, whose values were 20 and 51% too high."}, "notes": ["The indices and the reflectance, at normal incidence, hold well below the gap and above the vibrations, and the polarisability is by Clausius and Mossotti's relation. A single permittivity is a mean over directions, and the single index and the reflectance follow from the mean electronic permittivity. The principal indices are listed lowest first, and the birefringence is their spread.", "Tensors have x along a and y in the plane of a and b, and a Born tensor is that of the atom at its site's listed position, with a row for each direction of the field. An element's sites are numbered in the structure's order.", "The structure's stability wasn't tested in HSE06.", "The remaining notes are on the crystal's structure and ground state.", "In our tests on oxides, the gap in r²SCAN with a U missed measured ones by 0.5 eV on average, and was about as often too wide as too narrow.", "r²SCAN+U can choose the wrong magnetic order, or give one to a crystal that really has none."], "caution": "The crystal's structure or ground state is in some doubt; see the notes after the results.", "values": {"electronic_permittivity": 5.04, "refractive_index": 2.24, "principal_refractive_indices": [2.089, 2.274, 2.362], "birefringence": 0.274, "reflectance_below_the_gap": 0.147, "electronic_polarisability_Å3_per_formula_unit": 10.3, "electronic_permittivity_tensor": [[5.51, 0.23, -0.09], [0.23, 4.79, 0.39], [-0.09, 0.39, 4.81]], "born_charges_e": [{"site": "Co1", "mean": 2.25, "tensor": [[2.18, 0.16, 0.34], [0.39, 2.11, -0.52], [0.18, -0.39, 2.45]]}, {"site": "Co2", "mean": 2.23, "tensor": [[2.73, 0.25, -0.25], [0.21, 1.95, 0.58], [-0.17, 0.5, 2.02]]}, {"site": "Ge", "mean": 2.41, "tensor": [[2.44, 0.08, 0.11], [-0.27, 2.36, 0.41], [0.14, 0.39, 2.43]]}, {"site": "O1", "mean": -2.36, "tensor": [[-3.12, -0.11, -0.02], [0, -1.51, -0.33], [0.48, -0.37, -2.44]]}, {"site": "O2", "mean": -2.3, "tensor": [[-2.12, -0.18, -0.33], [-0.16, -1.85, 0.05], [-0.64, 0.12, -2.93]]}, {"site": "O3", "mean": -2.23, "tensor": [[-2.12, -0.2, 0.14], [-0.17, -3.05, -0.19], [0, -0.25, -1.53]]}]}, "structure": {"cell": {"a": 5.024, "b": 5.338, "c": 6.082, "alpha": 90.89, "beta": 92.87, "gamma": 113.14}, "sites": [["Co", "2i", 0.0222, 0.3579, 0.2044], ["Co", "2i", 0.2265, 0.9274, 0.3757], ["Ge", "2i", 0.3891, 0.3154, 0.7594], ["O", "2i", 0.0423, 0.2849, 0.8819], ["O", "2i", 0.1794, 0.2737, 0.4857], ["O", "2i", 0.3607, 0.9505, 0.718]], "relaxed_in": "r²SCAN+U (U = 2.3 eV on Co)", "starting_structure": "a calculated one from the Alexandria database"}, "ground_state": {"method": "r²SCAN+U", "program": "dft", "energy_above_hull_meV_per_atom": 261, "magnetic_order": "antiferromagnetic"}, "notes_on_the_results": {"notes": ["The remaining notes are on the crystal's structure and ground state.", "The crystal's relaxation began in space group C2/c with 12 atoms in the primitive cell, and didn't keep that symmetry.", "The lowest calculated mixture of competing phases rests on the fitted energy of Co, with which that metal's compounds are usually off by 0.1 eV for each of its atoms, and seldom by over 0.3. Alloys and other metal-rich compounds of Co are left out in r²SCAN+U, and one of them might lower the mixture."]}, "run_times": {"this_property": ["HSE06 single point (24 atoms, 18 k-points, spin-polarised): 12 min on 16 vCPUs (AMD EPYC).", "HSE06 DFPT permittivity and Born charges with their ground state (24 atoms, 18 k-points, further k-points of its own for the field's response, spin-polarised): 8.3 min on 32 vCPUs (AMD EPYC).", "Together these used 7.5 vCPU-hours."]}}